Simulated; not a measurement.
{"formula": "Cu2MoS4", "space_group": "P-42m", "property": "point defect", "of": {"defect": "Ta on Mo's site"}, "method": {"name": "r²SCAN+rVV10 supercell at one k-point, searched from several starting structures in PBEsol, corrected for its size, and set against HSE06's band edges", "program": "VASP 6.6.1, with our DFT code for the band edges and the permittivity, and pydefect 0.10.1 for the correction", "known_error": "Twenty-four acceptors' levels were 0.26 eV from measured ones on average, and mostly too deep; formation energies were 0.5 eV off for Schottky and Frenkel pairs, nearly all in halides, and a like calculation of neutral oxygen vacancies was 0.8 eV off."}, "notes": ["Charges from +1 to −1 were calculated, in a supercell of 56 atoms whose images lie 10.7 Å apart. There, at one mean-value k-point, away from Γ, VASP relaxed nine defect structures with PBEsol, and then, with r²SCAN+rVV10, the best at each charge that the defect held. A relaxation stops, often at its first step in the second functional, once it is predicted to gain under 4 meV more in the first or 8 meV in the second, and that gain is counted. One that runs out of steps may have up to 50 meV left. The size correction (after Kumagai and Oba) uses a static permittivity of 5.0 to 7.7 by axis.", "Where Ta has a partly filled d or f shell, its levels are less sure, since r²SCAN misplaces such a shell.", "The remaining notes are on the crystal's structure and ground state.", "r²SCAN+rVV10 puts Cu's and Ag's filled d levels too high, so such a compound's gap is typically 0.6 to 1.1 eV too narrow, and can close."], "caution": "Some of these results are doubtful; see the notes after them.", "structure": {"cell": {"a": 5.36, "c": 5.166}, "sites": [["Cu", "2e", 0.5, 0, 0], ["Mo", "1a", 0, 0, 0], ["S", "4n", 0.2404, 0.2404, 0.2494]], "relaxed_in": "r²SCAN+rVV10", "starting_structure": "a calculated one from the Alexandria database"}, "values": {"host_band_gap_eV": 1.83, "stable_charges": [0, -1], "transition_levels": [{"charges": "0/-1", "above_valence_band_eV": 0.76, "below_conduction_band_eV": 1.07}], "formation_energy_with_fermi_level_at_valence_band_top_eV": {"0": 0.45, "-1": 1.2}, "formation_energy_with_fermi_level_in_mid_gap_eV": 0.29, "growth_for_these_energies": {"favours_the_defect": "most", "chemical_potentials_from_elements_at_0_K_eV": {"Ta": -3.64, "Mo": -2.61}, "in_equilibrium_with": ["the phases into which the crystal would decompose, in its place", "solid MoS₂ from the Materials Project", "solid CuS from our own calculations", "solid CuTaS₃ from the Materials Project"]}, "unpaired_electrons": {"0": 1, "-1": 0}}, "ground_state": {"method": "r²SCAN+rVV10", "program": "our DFT code", "energy_above_hull_meV_per_atom": 75, "magnetic_order": "none"}, "notes_on_the_results": {"notes": ["Aligned by the mean electrostatic potential, HSE06's valence-band top lies 0.49 eV below r²SCAN+rVV10's, and its conduction-band bottom 0.18 eV above r²SCAN+rVV10's, whose gap is 1.16 eV with the supercell's settings. Unless it is said below, a deep level stays put while those edges move, so its depth changes by that edge's shift.", "At a charge of −1, it has 4 S at 2.30 Å and 4 Cu at 2.71 Å, where Mo had 4 S at 2.23 Å and 4 Cu at 2.68 Å. At a charge of 0, with one unpaired electron and 45% of the atoms' spin on two S and four Cu, it has 4 S at 2.30 Å and 4 Cu at 2.72 Å, where Mo had 4 S at 2.23 Å and 4 Cu at 2.68 Å.", "These energies put the crystal 75 meV per atom above its competing phases of other formulas, so it is taken as level with them, which narrows the chemical potentials' range or fixes them.", "The following capture's numbers are only for information, and aren't settled, since its level may in truth be shallow. At a charge of 0 the defect can capture an electron from the conduction-band bottom, which frees 1.07 eV. The atoms then move, by 0.9 amu^½ Å in mass-weighted distance, and give 0.04 eV to phonons, so the emission peaks at 1.03 eV. They relax too little within the cell for the phonons' energy to be told from noise, but by a classical estimate the band is 0.10 eV wide at half its height at 300 K. As it came, that energy is 29 meV, for a Huang–Rhys factor of 1.3, which is only for information. The two states' parabolas cross 7.2 eV up, which is the classical barrier to capture without light. Any error in HSE06's gap passes into these energies.", "These further numbers aren't settled. At a charge of 0 the search for a trapped hole found one that is bound by 0.61 eV, but only 11% of it lies on its leading atom. The distortion that traps the hole costs 0.05 eV, so that its light would peak at 1.16 eV.", "These numbers aren't settled, and are only for information. With the Fermi level at the valence-band top, the formation energy came out at 1.20 eV at a charge of +1.", "With the Fermi level less than 0.62 eV below the conduction-band bottom its energy is below zero, so it would form until it had pushed the Fermi level back. No growth is in equilibrium with so unstable a crystal. Its own atoms' chemical potentials are on average 0.08 eV higher than those that are used, and one element's may be many times that, which would shift the formation energies, but not the levels.", "The depth of the level (0/−1) is nearly all the valence-band top's move to HSE06's and the size correction, so it may in truth be shallow. Only the nearest neighbours are listed, so longer bonds may be left out.", "The remaining notes are on the crystal's structure and ground state.", "Another structure of this formula, one built by analogy with a form of Cu₂WS₄, in space group I-42m, lies 7 meV per atom below the crystal."]}, "run_times": {"this_property": ["Our DFT code, r²SCAN single point, 2 runs (7 atoms): 6 s (54 k-points) and 12 s (250 k-points) on 4 vCPUs (AMD EPYC).", "Our DFT code, r²SCAN single point with band energies, 2 runs (7 atoms, 54 k-points): 8 s (bands at 62 k-points) and 10 s (bands at 24 k-points) on 4 vCPUs (AMD EPYC).", "Our DFT code, HSE06 single point with band energies (7 atoms, 108 k-points, bands at 7 k-points): 61 s on 16 vCPUs (AMD EPYC).", "Our DFT code, r²SCAN single point with band energies (7 atoms, 128 k-points, bands at 4 k-points): 7 s on 4 vCPUs (Intel Xeon).", "Our DFT code, r²SCAN DFPT Γ-point phonons, permittivity and Born charges with their ground state (7 atoms, 96 k-points, further k-points of its own for the field's response): 15 s on 16 vCPUs (AMD EPYC).", "pydefect, finite-size charge corrections, 17 runs: 2 s each on 4 vCPUs (AMD EPYC), summing to 34 s.", "Its runs, timed or not, include those on the perfect crystal, and any on an element, but not those behind its hull of competing phases."]}}